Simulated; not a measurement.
{"formula": "ZrVFe", "space_group": "Amm2", "property": "orbital make-up of the electronic states", "method": {"name": "r²SCAN, with Löwdin's projections of the states", "program": "our DFT code", "known_error": "In our tests on 61 crystals, our DFT code and VASP agreed within 0.05 eV on a centre and 1 point on a share nine times in ten, but another choice of orbitals often changes a share by 10 to 60% of itself, and typically moves a centre by 0.1 eV, or by 0.3 for an early metal's d and 0.7 for a metal's p."}, "notes": ["Our DFT code projects the states on free atoms' orbitals, made orthogonal by Löwdin's method, and our own script averages over energy, so counts and shares are approximate.", "A shell's centre is the mean energy of the middle 80% of its filled states, over all its element's atoms, and its marks are the means around their 10% and 90% points. Its count includes its share of the bonds, so a formally empty shell has one too.", "Energies are from the Fermi level, and states are counted down to −12 eV, or −17 for Zr 4d and V 3d. A shell may have gaps between its marks, so its centre is a mean and needn't be a level. Weight in a distant band can pull a mark far out, and the centre too.", "Densities of states are of both spins, and are converged to about 5%, except beside narrow peaks and in dips. Those at the Fermi level are averaged over about 0.1 eV, so beside a steep edge they take in its tail.", "The rest of the states lies in shells that aren't named, such as most elements' outer s, or in no orbital, as between the atoms. Most metals' empty p shells aren't projected on, so their neighbours' counts and shares take in part of that weight.", "The remaining notes are on the crystal's structure and ground state.", "r²SCAN puts the magnetic metals Cr, Fe and Co too low in energy beside many of their compounds, so one that has been made can seem unstable, most of all where that element is among its competing phases.", "r²SCAN can give a metal moments that are too large, or that the real one lacks, and can choose the wrong order.", "r²SCAN's large moments on V made several metals' volumes over 5% too large in our tests."], "values": {"filled_shells": {"Zr 4d": {"electrons_per_atom": 3.2, "centre_eV": -1.69, "lower_mark_eV": -3.7, "upper_mark_eV": -0.4}, "V 3d": {"electrons_per_atom": 4.0, "centre_eV": -1.38, "lower_mark_eV": -3.1, "upper_mark_eV": -0.4}, "Fe 3d": {"electrons_per_atom": 6.7, "centre_eV": -2.51, "lower_mark_eV": -3.9, "upper_mark_eV": -0.8}}, "states_at_the_fermi_level_per_eV_per_atom": 0.64, "mean_states_per_eV_per_atom_in_ranges_from_the_fermi_level": {"−1.5 to 0 eV": 1.46, "−0.3 to 0 eV": 0.85, "0 to 0.3 eV": 0.77, "0 to 1.5 eV": 1.04}, "shares_at_the_fermi_level_percent": {"V 3d": 38, "Zr 4d": 29, "Fe 3d": 18, "the rest": 15}, "states_at_the_fermi_level_per_eV_per_atom_of_its_element": {"Zr 4d": 0.56, "V 3d": 0.73, "Fe 3d": 0.34}}, "structure": {"cell": {"a": 8.398, "b": 5.122, "c": 8.799}, "sites": [["Zr", "4c", 0.1941, 0, 0], ["Zr", "4c", 0.314, 0, 0.3313], ["V", "2a", 0, 0, 0.4958], ["V", "2b", 0.5, 0, 0.8245], ["V", "4d", 0, 0.2475, 0.2491], ["Fe", "4c", 0.2516, 0, 0.663], ["Fe", "4e", 0.5, 0.2489, 0.0761]], "relaxed_in": "r²SCAN", "starting_structure": "a calculated one from the Alexandria database"}, "ground_state": {"method": "r²SCAN", "program": "our DFT code", "energy_above_hull_meV_per_atom": 10, "magnetic_order": "antiferromagnetic"}, "notes_on_the_results": {"notes": ["Within 1.5 eV of the Fermi level the density of states, per eV and atom and averaged over about 0.1 eV, is highest (1.81) at −1.00 eV. It stays above half of that from −2.12 to −0.18 eV, which reaches beyond those 1.5 eV. Within 1.5 eV of the Fermi level it is lowest (0.64) at the Fermi level.", "The remaining notes are on the crystal's structure and ground state.", "The crystal lies 10 meV per atom above another structure of this formula, one from Alexandria in space group Imma."]}, "run_times": {"this_property": ["Our DFT code, r²SCAN single point with density of states (24 atoms, 192 k-points, 900-point k-mesh for the density of states, spin-polarised): 17 min on 16 vCPUs (Intel Xeon)."]}}